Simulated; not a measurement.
{"formula": "CsTlAgBr6", "space_group": "C2", "property": "refractive index and optical absorption", "method": {"name": "r²SCAN+rVV10 by independent particles, moved to HSE06's gap, without excitons, local fields, phonons or spin–orbit coupling", "program": "dft", "known_error": "We have no test on magnets, and in our tests on 54 other crystals with direct gaps over 1.2 eV, it missed the refractive index measured below the gap by 3% on average."}, "notes": ["The onsets share the error of HSE06's gap. We have no test on such magnets, and in our tests on 44 magnetic insulators of 3d metals HSE06 missed the measured gap by 0.7 eV on average.", "The remaining notes are on the crystal's structure and ground state.", "Without a U, the gap in r²SCAN+rVV10 of a compound with moments on an open d shell can be several times too narrow.", "r²SCAN+rVV10 can choose the wrong magnetic order, or give one to a crystal that really has none."], "caution": "Some of these results are doubtful; see the notes after them.", "values": {"refractive_index_at_long_wavelengths": 2.06, "electronic_permittivity": 4.24, "refractive_index_at_589_nm": 2.31, "refractive_index_at_589_nm_by_polarisation": {"at 35° from a": 1.89, "at 42° from c": 2.57, "at 8° from b": 2.53}, "birefringence_at_long_wavelengths": 0.352, "birefringence_at_589_nm": 0.684, "abbe_number": null, "onset_of_direct_absorption_at_1_per_μm_eV": 1.31, "onset_above_band_gap_eV": 0.09, "onset_of_direct_absorption_at_10_per_μm_eV": 1.32, "direct_absorption_at_589_nm_per_μm": 14, "efficiency_of_an_ideal_solar_cell_0.5_μm_thick_by_direct_absorption_percent": 19.5}, "structure": {"cell": {"a": 7.454, "b": 11.573, "c": 8.034, "beta": 95.46}, "sites": [["Cs", "2a", 0, 0, 0], ["Tl", "2b", 0, 0.3454, 0.5], ["Ag", "2b", 0, 0.6963, 0.5], ["Br", "4c", 0.1273, 0.5338, 0.6998], ["Br", "4c", 0.1822, 0.2107, 0.7257], ["Br", "4c", 0.1895, 0.8505, 0.6764]], "relaxed_in": "r²SCAN+rVV10", "starting_structure": "a calculated one from the Alexandria database"}, "ground_state": {"method": "r²SCAN+rVV10", "program": "dft", "energy_above_hull_meV_per_atom": 80, "magnetic_order": "antiferromagnetic"}, "notes_on_the_results": {"notes": ["Every transition is moved up by 0.75 eV, which makes the least direct gap 1.31 eV, as in HSE06. The band gap in HSE06 is 1.23 eV, and without phonons nothing is absorbed between the two.", "The transition across r²SCAN+rVV10's least direct gap is weak: its Kane energy 2|p|²/m is 0.03 eV, as a mean over polarisations. No transition at that point up to 3.0 eV higher has a mean Kane energy of 1 eV. But absorption is strong just above that gap, so the transition across the least direct gap doesn't describe the edge.", "Up to 8 eV, the mean ε₂, smoothed by 0.1 eV, has peaks of 2.5 at 2.2 eV, 3.2 at 3.3 eV, 2.6 at 5.0 eV and 2.0 at 5.5 eV.", "Light of 589 nm lies above the direct gap, so the index there is the real part of a complex one, which we haven't tested and which can change fast with the wavelength. The mean index doesn't rise from 656 nm to 486, where it is 2.23 and 1.93, so it has no Abbe number.", "Sunlight (AM1.5G) offers 38.7 mA/cm² above the band gap of 1.23 eV, of which a film 500 nm thick on a mirror, with no reflection at its front, absorbs 23.1 by direct transitions. With only the radiative loss of a perfect absorber with that gap, a film's efficiency would be 19.5%. That is as uncertain as the absorption near the edge.", "The shift exceeds the gap that it corrects, so the strength of the absorption near the edge is uncertain. Where that absorption is strong, the index is uncertain too, even at long wavelengths. In a magnet one shift for all transitions is crude, and those within an ion's own shell, which colour many such crystals, are missing. If p, d or f levels of Tl form a band edge, spin–orbit coupling mixes them, which can brighten a weak or forbidden transition, though not one that parity forbids."]}, "run_times": {"this_property": ["HSE06 single point with band energies (18 atoms, 12 k-points, bands at 6 k-points, spin-polarised): 64 s on 32 vCPUs (Intel Xeon).", "r²SCAN+rVV10 single point with independent-particle optics (18 atoms, 72 k-points, 199 bands, k·p interpolation between the k-points, spin-polarised): 3.9 min on 16 vCPUs (Intel Xeon).", "r²SCAN+rVV10 single point with independent-particle optics (18 atoms, 72 k-points, 1 k-point for the optics, 32 empty bands, spin-polarised): 1.8 min on 16 vCPUs (Intel Xeon).", "Together these used 2.1 vCPU-hours."]}}